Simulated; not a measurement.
{"material": "amorphous Al₀.₆Zr₀.₄O₁.₀₃N₀.₄₄ on GaN", "family": "amorphous insulators on GaN and silicon carbide", "design": {"channel": "GaN", "host": "Al", "guest": "Zr", "share": 0.4, "nitrogen": 0.3}, "what": "one periodic stack of amorphous Al₀.₆Zr₀.₄O₁.₀₃N₀.₄₄ and GaN(0001), with two interfaces", "formula": "Al30Ga120Zr20H18N144O58", "method": "Quenched from the melt with the learned potential PET-MAD, and partly relaxed in r²SCAN with the channel's inner planes held. The barriers use this stack's line-up, HSE06 edges for the channel, and dielectric-dependent PBE0 edges for the vibrating glass. The channel is two mirrored halves, whose backs are capped with hydrogen and face each other across a gap.", "check_against_measurements": {"summary": "Barriers for holes were compared with 18 photoemission values from three groups, mostly of simple oxides on GaN. A change of insulator within one group's values was 0.63 eV off, against 1.03 eV for predicting no change, but among the metal oxides alone it was hardly better than predicting no change. Barriers for electrons failed the same check (1.6 eV off, no better than no change), and oxynitrides, the interface's own dipole and the other properties are unchecked.", "properties": {"barrier for holes": {"bar": "missed, with an error in a change of 0.63 eV, where 0.5 was allowed and predicting no change gives 1.03", "least_change_taken_as_resolved": "0.65 eV"}}, "failed": {"barrier for electrons": "an error in a change of 1.63 eV, against a bar of 0.50 and 1.60 for predicting no change"}}, "known_limit": "Against 12 measured cases on GaN and SiC, ten of this method's conduction edges were within about 0.8 eV, as often high as low. MgO's was about 3 eV too low, and that of an oxide of Al and Ti 1.5 eV too high. So a change in the barrier for electrons between insulators was no better than predicting none.", "caveats": ["By our own rule, a cell is partly crystallised if its cations' strongest Bragg peak is over half a perfect crystal's. Glassy ones have 0.15 to 0.4 of it, and some lie between.", "The hybrid's gaps of these glasses can miss those of real films by about 2 eV either way. Silica's is 9.9 eV against a measured 8.9 (Afanas'ev and Stesmans, 2000), and MgO's barriers on GaN are 2.3 eV for holes and 0.1 for electrons, against a measured 1.2 and 2.8 (Supardan and colleagues, 2019)."], "against_photoemission": "This very pair wasn't compared. In the check's Al₂O₃ on GaN, the insulator's conduction edge over the channel's valence edge is 0.13 eV above the median of 3 series of measurements (whose values span 0.8 eV), and the barrier for holes is within 0.1 eV of the median of 2 series of measurements (whose values span 0.8 eV). In the check's Al₀.₆₄Ti₀.₃₆O₁.₆₈ on GaN, the insulator's conduction edge over the channel's valence edge is 1.55 eV above one group's measured value, and the barrier for holes is 0.66 eV above one group's measured value. Nitrogen moves the valence edge, and this design may miss by another amount.", "quench_ps": 13.8, "partly_crystallised": false, "strongest_bragg_peak_of_the_cations": 0.388, "barriers_ev": {"electrons": 1.047, "holes": 0.671}, "r2scan_gap_at_one_k_point_ev": 1.751, "largest_force_left_ev_angstrom": 0.037, "structure_from_learned_potential": {"lattice_angstrom": [[9.567, 5.524, 0.0], [-9.567, 5.524, 0.0], [0.0, 0.0, 45.767]], "sites_fractional": [["Ga", 0.9967, 0.5, 0.6098], ["Ga", 0.1622, 0.8254, 0.6119], ["Ga", 0.9923, 0.9872, 0.6158], ["Ga", 0.157, 0.3216, 0.6134], ["Ga", 0.326, 0.6586, 0.6085], ["Ga", 0.3287, 0.1613, 0.6168], ["Ga", 0.4926, 0.4941, 0.6111], ["Ga", 0.6648, 0.8331, 0.6095], ["Ga", 0.4947, 0.993, 0.6161], ["Ga", 0.6614, 0.3314, 0.6103], ["Ga", 0.825, 0.6633, 0.6153], ["Ga", 0.8341, 0.1667, 0.6161], ["N", 0.1632, 0.6636, 0.5963], ["N", 0.3308, 0.9969, 0.601], ["N", 0.1599, 0.1553, 0.6003], ["N", 0.3246, 0.489, 0.5985], ["N", 0.4945, 0.8305, 0.5982], ["N", 0.4923, 0.3265, 0.5984], ["N", 0.66, 0.6613, 0.5983], ["N", 0.8349, 0.0025, 0.5994], ["N", 0.664, 0.1619, 0.6009], ["N", 0.8278, 0.4995, 0.5986], ["N", 0.9937, 0.8254, 0.5993], ["N", 0.9965, 0.3299, 0.599], ["Ga", 0.1661, 0.667, 0.5547], ["Ga", 0.3337, 0.0005, 0.5575], ["Ga", 0.166, 0.1642, 0.5574], ["Ga", 0.332, 0.4976, 0.5557], ["Ga", 0.4996, 0.8343, 0.5558], ["Ga", 0.498, 0.3315, 0.5561], ["Ga", 0.6665, 0.6656, 0.5559], ["Ga", 0.8354, 0.0019, 0.5567], ["Ga", 0.6668, 0.1651, 0.5572], ["Ga", 0.8325, 0.5009, 0.556], ["Ga", 0.9988, 0.8326, 0.5568], ["Ga", 0.9996, 0.332, 0.5564], ["N", 0.0, 0.5, 0.5423], ["N", 0.1667, 0.8333, 0.5423], ["N", 0.0, 0.0, 0.5423], ["N", 0.1667, 0.3333, 0.5423], ["N", 0.3333, 0.6667, 0.5423], ["N", 0.3333, 0.1667, 0.5423], ["N", 0.5, 0.5, 0.5423], ["N", 0.6667, 0.8333, 0.5423], ["N", 0.5, 0.0, 0.5423], ["N", 0.6667, 0.3333, 0.5423], ["N", 0.8333, 0.6667, 0.5423], ["N", 0.8333, 0.1667, 0.5423], ["Ga", 0.0, 0.5, 0.4996], ["Ga", 0.1667, 0.8333, 0.4996], ["Ga", 0.0, 0.0, 0.4996], ["Ga", 0.1667, 0.3333, 0.4996], ["Ga", 0.3333, 0.6667, 0.4996], ["Ga", 0.3333, 0.1667, 0.4996], ["Ga", 0.5, 0.5, 0.4996], ["Ga", 0.6667, 0.8333, 0.4996], ["Ga", 0.5, 0.0, 0.4996], ["Ga", 0.6667, 0.3333, 0.4996], ["Ga", 0.8333, 0.6667, 0.4996], ["Ga", 0.8333, 0.1667, 0.4996], ["N", 0.1667, 0.6667, 0.4856], ["N", 0.3333, 1.0, 0.4856], ["N", 0.1667, 0.1667, 0.4856], ["N", 0.3333, 0.5, 0.4856], ["N", 0.5, 0.8333, 0.4856], ["N", 0.5, 0.3333, 0.4856], ["N", 0.6667, 0.6667, 0.4856], ["N", 0.8333, 1.0, 0.4856], ["N", 0.6667, 0.1667, 0.4856], ["N", 0.8333, 0.5, 0.4856], ["N", 0.0, 0.8333, 0.4856], ["N", 1.0, 0.3333, 0.4856], ["Ga", 0.1667, 0.6667, 0.4428], ["Ga", 0.3333, 1.0, 0.4428], ["Ga", 0.1667, 0.1667, 0.4428], ["Ga", 0.3333, 0.5, 0.4428], ["Ga", 0.5, 0.8333, 0.4428], ["Ga", 0.5, 0.3333, 0.4428], ["Ga", 0.6667, 0.6667, 0.4428], ["Ga", 0.8333, 1.0, 0.4428], ["Ga", 0.6667, 0.1667, 0.4428], ["Ga", 0.8333, 0.5, 0.4428], ["Ga", 0.0, 0.8333, 0.4428], ["Ga", 1.0, 0.3333, 0.4428], ["N", 0.0, 0.5, 0.4288], ["N", 0.1667, 0.8333, 0.4288], ["N", 0.0, 0.0, 0.4288], ["N", 0.1667, 0.3333, 0.4288], ["N", 0.3333, 0.6667, 0.4288], ["N", 0.3333, 0.1667, 0.4288], ["N", 0.5, 0.5, 0.4288], ["N", 0.6667, 0.8333, 0.4288], ["N", 0.5, 0.0, 0.4288], ["N", 0.6667, 0.3333, 0.4288], ["N", 0.8333, 0.6667, 0.4288], ["N", 0.8333, 0.1667, 0.4288], ["Ga", 0.0, 0.5, 0.3861], ["Ga", 0.1667, 0.8333, 0.3861], ["Ga", 0.0, 0.0, 0.3861], ["Ga", 0.1667, 0.3333, 0.3861], ["Ga", 0.3333, 0.6667, 0.3861], ["Ga", 0.3333, 0.1667, 0.3861], ["Ga", 0.5, 0.5, 0.3861], ["Ga", 0.6667, 0.8333, 0.3861], ["Ga", 0.5, 0.0, 0.3861], ["Ga", 0.6667, 0.3333, 0.3861], ["Ga", 0.8333, 0.6667, 0.3861], ["Ga", 0.8333, 0.1667, 0.3861], ["N", 0.1667, 0.6667, 0.3721], ["N", 0.3333, 1.0, 0.3721], ["N", 0.1667, 0.1667, 0.3721], ["N", 0.3333, 0.5, 0.3721], ["N", 0.5, 0.8333, 0.3721], ["N", 0.5, 0.3333, 0.3721], ["N", 0.6667, 0.6667, 0.3721], ["N", 0.8333, 1.0, 0.3721], ["N", 0.6667, 0.1667, 0.3721], ["N", 0.8333, 0.5, 0.3721], ["N", 0.0, 0.8333, 0.3721], ["N", 1.0, 0.3333, 0.3721], ["H", 0.3333, 1.0, 0.3498], ["H", 0.1667, 0.1667, 0.3498], ["H", 0.3333, 0.5, 0.3498], ["H", 0.5, 0.8333, 0.3498], ["H", 0.6667, 0.6667, 0.3498], ["H", 0.6667, 0.1667, 0.3498], ["H", 0.8333, 0.5, 0.3498], ["H", 0.0, 0.8333, 0.3498], ["H", 1.0, 0.3333, 0.3498], ["Ga", 0.0127, 0.5088, 0.0006], ["Ga", 0.181, 0.8444, 0.9985], ["Ga", 0.0091, 0.0071, 0.001], ["Ga", 0.1758, 0.3374, 0.9997], ["Ga", 0.3422, 0.6749, 0.9985], ["Ga", 0.345, 0.1723, 0.9966], ["Ga", 0.5168, 0.5146, 0.9995], ["Ga", 0.6754, 0.8408, 0.999], ["Ga", 0.5105, 0.0052, 0.0029], ["Ga", 0.6741, 0.3368, 0.0011], ["Ga", 0.849, 0.6728, 0.0033], ["Ga", 0.8419, 0.173, 0.0015], ["N", 0.1784, 0.6764, 0.0149], ["N", 0.3448, 0.0105, 0.014], ["N", 0.1784, 0.173, 0.0132], ["N", 0.3427, 0.506, 0.0124], ["N", 0.5091, 0.8368, 0.0145], ["N", 0.5076, 0.3411, 0.013], ["N", 0.6814, 0.6772, 0.015], ["N", 0.8419, 0.0067, 0.0144], ["N", 0.6765, 0.1729, 0.0152], ["N", 0.8411, 0.502, 0.0145], ["N", 0.0133, 0.8431, 0.0144], ["N", 0.0097, 0.3384, 0.0136], ["Ga", 0.1689, 0.6687, 0.0566], ["Ga", 0.3338, 0.0014, 0.0565], ["Ga", 0.169, 0.1679, 0.0563], ["Ga", 0.3346, 0.5013, 0.056], ["Ga", 0.5007, 0.8327, 0.0568], ["Ga", 0.5, 0.3339, 0.0561], ["Ga", 0.6681, 0.6681, 0.0571], ["Ga", 0.8338, 0.0001, 0.0568], ["Ga", 0.6679, 0.1674, 0.0576], ["Ga", 0.8342, 0.4997, 0.0572], ["Ga", 0.0027, 0.8353, 0.057], ["Ga", 0.0015, 0.3342, 0.0567], ["N", 0.0, 0.5, 0.0707], ["N", 0.1667, 0.8333, 0.0707], ["N", 0.0, 0.0, 0.0707], ["N", 0.1667, 0.3333, 0.0707], ["N", 0.3333, 0.6667, 0.0707], ["N", 0.3333, 0.1667, 0.0707], ["N", 0.5, 0.5, 0.0707], ["N", 0.6667, 0.8333, 0.0707], ["N", 0.5, 0.0, 0.0707], ["N", 0.6667, 0.3333, 0.0707], ["N", 0.8333, 0.6667, 0.0707], ["N", 0.8333, 0.1667, 0.0707], ["Ga", 0.0, 0.5, 0.1135], ["Ga", 0.1667, 0.8333, 0.1135], ["Ga", 0.0, 0.0, 0.1135], ["Ga", 0.1667, 0.3333, 0.1135], ["Ga", 0.3333, 0.6667, 0.1135], ["Ga", 0.3333, 0.1667, 0.1135], ["Ga", 0.5, 0.5, 0.1135], ["Ga", 0.6667, 0.8333, 0.1135], ["Ga", 0.5, 0.0, 0.1135], ["Ga", 0.6667, 0.3333, 0.1135], ["Ga", 0.8333, 0.6667, 0.1135], ["Ga", 0.8333, 0.1667, 0.1135], ["N", 0.1667, 0.6667, 0.1275], ["N", 0.3333, 1.0, 0.1275], ["N", 0.1667, 0.1667, 0.1275], ["N", 0.3333, 0.5, 0.1275], ["N", 0.5, 0.8333, 0.1275], ["N", 0.5, 0.3333, 0.1275], ["N", 0.6667, 0.6667, 0.1275], ["N", 0.8333, 1.0, 0.1275], ["N", 0.6667, 0.1667, 0.1275], ["N", 0.8333, 0.5, 0.1275], ["N", 0.0, 0.8333, 0.1275], ["N", 1.0, 0.3333, 0.1275], ["Ga", 0.1667, 0.6667, 0.1702], ["Ga", 0.3333, 1.0, 0.1702], ["Ga", 0.1667, 0.1667, 0.1702], ["Ga", 0.3333, 0.5, 0.1702], ["Ga", 0.5, 0.8333, 0.1702], ["Ga", 0.5, 0.3333, 0.1702], ["Ga", 0.6667, 0.6667, 0.1702], ["Ga", 0.8333, 1.0, 0.1702], ["Ga", 0.6667, 0.1667, 0.1702], ["Ga", 0.8333, 0.5, 0.1702], ["Ga", 0.0, 0.8333, 0.1702], ["Ga", 1.0, 0.3333, 0.1702], ["N", 0.0, 0.5, 0.1842], ["N", 0.1667, 0.8333, 0.1842], ["N", 0.0, 0.0, 0.1842], ["N", 0.1667, 0.3333, 0.1842], ["N", 0.3333, 0.6667, 0.1842], ["N", 0.3333, 0.1667, 0.1842], ["N", 0.5, 0.5, 0.1842], ["N", 0.6667, 0.8333, 0.1842], ["N", 0.5, 0.0, 0.1842], ["N", 0.6667, 0.3333, 0.1842], ["N", 0.8333, 0.6667, 0.1842], ["N", 0.8333, 0.1667, 0.1842], ["Ga", 0.0, 0.5, 0.227], ["Ga", 0.1667, 0.8333, 0.227], ["Ga", 0.0, 0.0, 0.227], ["Ga", 0.1667, 0.3333, 0.227], ["Ga", 0.3333, 0.6667, 0.227], ["Ga", 0.3333, 0.1667, 0.227], ["Ga", 0.5, 0.5, 0.227], ["Ga", 0.6667, 0.8333, 0.227], ["Ga", 0.5, 0.0, 0.227], ["Ga", 0.6667, 0.3333, 0.227], ["Ga", 0.8333, 0.6667, 0.227], ["Ga", 0.8333, 0.1667, 0.227], ["N", 0.1667, 0.6667, 0.241], ["N", 0.3333, 1.0, 0.241], ["N", 0.1667, 0.1667, 0.241], ["N", 0.3333, 0.5, 0.241], ["N", 0.5, 0.8333, 0.241], ["N", 0.5, 0.3333, 0.241], ["N", 0.6667, 0.6667, 0.241], ["N", 0.8333, 1.0, 0.241], ["N", 0.6667, 0.1667, 0.241], ["N", 0.8333, 0.5, 0.241], ["N", 0.0, 0.8333, 0.241], ["N", 1.0, 0.3333, 0.241], ["H", 0.3333, 1.0, 0.2633], ["H", 0.1667, 0.1667, 0.2633], ["H", 0.3333, 0.5, 0.2633], ["H", 0.5, 0.8333, 0.2633], ["H", 0.6667, 0.6667, 0.2633], ["H", 0.6667, 0.1667, 0.2633], ["H", 0.8333, 0.5, 0.2633], ["H", 0.0, 0.8333, 0.2633], ["H", 1.0, 0.3333, 0.2633], ["O", 0.3375, 0.5832, 0.7392], ["N", 0.195, 0.8515, 0.9572], ["N", 0.5725, 0.196, 0.7863], ["N", 0.7144, 0.7455, 0.8357], ["N", 0.318, 0.9674, 0.805], ["N", 0.3308, 0.1047, 0.7444], ["O", 0.5807, 0.8229, 0.8973], ["Al", 0.0061, 0.797, 0.6709], ["Al", 0.0695, 0.3958, 0.7804], ["N", 0.2399, 0.1741, 0.8416], ["Al", 0.6665, 0.159, 0.9458], ["O", 0.8785, 0.0453, 0.9081], ["Al", 0.0372, 0.6909, 0.9466], ["O", 0.0002, 0.6538, 0.9086], ["O", 0.79, 0.9629, 0.7026], ["N", 0.853, 0.1984, 0.659], ["Al", 0.9829, 0.5237, 0.8766], ["O", 0.5531, 0.1405, 0.7123], ["O", 0.7646, 0.7302, 0.9101], ["Zr", 0.2268, 0.819, 0.8374], ["Al", 0.0085, 0.7842, 0.7261], ["Al", 0.4752, 0.9944, 0.7828], ["Al", 0.3169, 0.3248, 0.6681], ["Al", 0.309, 0.6998, 0.7619], ["O", 0.8499, 0.7773, 0.7188], ["Zr", 0.9391, 0.5796, 0.7844], ["O", 0.7835, 0.5772, 0.8096], ["Zr", 0.5327, 0.2558, 0.7463], ["O", 0.3581, 0.5206, 0.8501], ["O", 0.6155, 0.9755, 0.7987], ["O", 0.3327, 0.1823, 0.657], ["O", 0.8111, 0.9186, 0.7705], ["N", 0.3728, 0.8826, 0.7524], ["O", 0.3106, 0.6498, 0.6487], ["Al", 0.1986, 0.4491, 0.7191], ["Zr", 0.3442, 0.3319, 0.8738], ["Al", 0.7453, 0.7127, 0.9495], ["Zr", 0.6524, 0.328, 0.8734], ["Al", 0.8325, 0.6239, 0.9006], ["O", 0.4638, 0.2382, 0.8988], ["O", 0.4288, 0.4607, 0.9107], ["O", 0.0046, 0.4116, 0.9032], ["Zr", 0.6228, 0.7889, 0.7961], ["N", 0.5574, 0.1383, 0.8488], ["N", 0.5346, 0.3868, 0.8474], ["Al", 0.2091, 0.9599, 0.7721], ["Al", 0.8455, 0.0159, 0.9459], ["N", 0.2019, 0.3744, 0.7995], ["Al", 0.7638, 0.8575, 0.7338], ["N", 0.7031, 0.8468, 0.9578], ["N", 0.3563, 0.6904, 0.9562], ["O", 0.4811, 0.4684, 0.6527], ["O", 0.5211, 0.5634, 0.7994], ["Al", 0.8846, 0.7269, 0.8374], ["Zr", 0.6555, 0.1807, 0.6736], ["Al", 0.8166, 0.5042, 0.7123], ["O", 0.0613, 0.7888, 0.7618], ["N", 0.0334, 0.533, 0.9605], ["N", 0.3108, 0.7675, 0.6975], ["O", 0.8158, 0.1525, 0.9597], ["Zr", 0.4892, 0.664, 0.9282], ["N", 0.5707, 0.5564, 0.9587], ["N", 0.1905, 0.1252, 0.9041], ["O", 0.0893, 0.33, 0.7458], ["Zr", 0.2208, 0.2201, 0.749], ["O", 0.6367, 0.4661, 0.7052], ["Al", 0.1344, 0.0287, 0.869], ["N", 0.5073, 0.9886, 0.6585], ["O", 0.8445, 0.3434, 0.8586], ["O", 0.9746, 0.6494, 0.6999], ["Zr", 0.4739, 0.7915, 0.6726], ["O", 0.7063, 0.4547, 0.911], ["Al", 0.6433, 0.4894, 0.666], ["O", 0.65, 0.2989, 0.9606], ["Zr", 0.5055, 0.5545, 0.727], ["Zr", 0.9053, 0.2134, 0.8837], ["Al", 0.9526, 0.3797, 0.6742], ["O", 0.1031, 0.1454, 0.7123], ["O", 0.2987, 0.6039, 0.9041], ["O", 0.0099, 0.0444, 0.9601], ["O", 0.8818, 0.6892, 0.9613], ["O", 0.6843, 0.1656, 0.9069], ["O", 0.8189, 0.3583, 0.6984], ["Al", 0.3544, 0.5278, 0.8103], ["Zr", 0.3434, 0.9555, 0.7105], ["O", 0.1382, 0.7847, 0.6517], ["Zr", 0.9744, 0.1047, 0.68], ["O", 0.397, 0.8073, 0.856], ["O", 0.2287, 0.9386, 0.8675], ["O", 0.4454, 0.3792, 0.753], ["O", 0.6612, 0.8395, 0.6491], ["Al", 0.7609, 0.801, 0.6737], ["N", 0.7447, 0.0425, 0.8586], ["N", 0.9626, 0.9403, 0.6579], ["O", 0.6528, 0.342, 0.6517], ["O", 0.1307, 0.5823, 0.7731], ["O", 0.5208, 0.0054, 0.9619], ["O", 0.0912, 0.2748, 0.8651], ["O", 0.1358, 0.9052, 0.7024], ["O", 0.589, 0.6988, 0.6946], ["O", 0.1378, 0.6061, 0.856], ["Al", 0.1673, 0.6494, 0.6711], ["O", 0.1508, 0.2904, 0.6544], ["O", 0.1096, 0.4829, 0.6934], ["O", 0.96, 0.8905, 0.8613], ["N", 0.3417, 0.1888, 0.9545], ["O", 0.8162, 0.5087, 0.7502], ["O", 0.3966, 0.964, 0.9128], ["O", 0.6059, 0.7298, 0.752], ["Al", 0.3602, 0.8641, 0.9462], ["Zr", 0.7595, 0.1776, 0.818], ["Zr", 0.7642, 0.8775, 0.8742], ["Al", 0.9571, 0.0459, 0.7871], ["Al", 0.3265, 0.0811, 0.918], ["Zr", 0.527, 0.374, 0.9377], ["O", 0.852, 0.5846, 0.8643], ["Al", 0.3026, 0.6276, 0.8669], ["Zr", 0.4306, 0.1748, 0.822], ["O", 0.0343, 0.7423, 0.8196], ["O", 0.3225, 0.4022, 0.7035], ["Zr", 0.1513, 0.488, 0.9366], ["O", 0.9074, 0.3778, 0.7952], ["O", 0.0118, 0.5163, 0.6494], ["N", 0.7994, 0.661, 0.6574], ["O", 0.1692, 0.328, 0.9562], ["Al", 0.6258, 0.5484, 0.8256], ["Al", 0.1188, 0.2402, 0.8274], ["N", 0.1208, 0.0663, 0.7788], ["Al", 0.1696, 0.1705, 0.9421], ["O", 0.3965, 0.6995, 0.7964], ["N", 0.9331, 0.1535, 0.8119], ["Zr", 0.5435, 0.9872, 0.8785]]}, "structure_after_r2scan": {"lattice_angstrom": [[9.567, 5.524, 0.0], [-9.567, 5.524, 0.0], [0.0, 0.0, 45.767]], "sites_fractional": [["Ga", 0.9968, 0.5, 0.6096], ["Ga", 0.161, 0.826, 0.6124], ["Ga", 0.989, 0.9869, 0.6169], ["Ga", 0.155, 0.3209, 0.6137], ["Ga", 0.3276, 0.6598, 0.6086], ["Ga", 0.3272, 0.1615, 0.6165], ["Ga", 0.4925, 0.4944, 0.6115], ["Ga", 0.6628, 0.8308, 0.6093], ["Ga", 0.4978, 0.9952, 0.6146], ["Ga", 0.66, 0.328, 0.6109], ["Ga", 0.8236, 0.6606, 0.615], ["Ga", 0.8335, 0.1689, 0.6164], ["N", 0.1638, 0.6649, 0.5966], ["N", 0.33, 0.9967, 0.601], ["N", 0.1574, 0.1543, 0.6004], ["N", 0.3241, 0.4888, 0.5988], ["N", 0.4947, 0.8302, 0.5975], ["N", 0.4925, 0.3268, 0.5987], ["N", 0.6596, 0.6602, 0.5979], ["N", 0.8325, 0.0021, 0.6], ["N", 0.6653, 0.1631, 0.5997], ["N", 0.8266, 0.497, 0.5987], ["N", 0.9926, 0.8259, 0.5998], ["N", 0.9963, 0.3304, 0.5988], ["Ga", 0.1662, 0.6672, 0.555], ["Ga", 0.3334, 0.0004, 0.5575], ["Ga", 0.1654, 0.164, 0.5576], ["Ga", 0.3319, 0.4974, 0.556], ["Ga", 0.4997, 0.8342, 0.5556], ["Ga", 0.4983, 0.3317, 0.5563], ["Ga", 0.6663, 0.6653, 0.5559], ["Ga", 0.8352, 0.0022, 0.5571], ["Ga", 0.6673, 0.1658, 0.5569], ["Ga", 0.8321, 0.5004, 0.5562], ["Ga", 0.9986, 0.8329, 0.5571], ["Ga", 0.9995, 0.332, 0.5564], ["N", 0.0, 0.5, 0.5423], ["N", 0.1667, 0.8333, 0.5423], ["N", 0.0, 0.0, 0.5423], ["N", 0.1667, 0.3333, 0.5423], ["N", 0.3333, 0.6667, 0.5423], ["N", 0.3333, 0.1667, 0.5423], ["N", 0.5, 0.5, 0.5423], ["N", 0.6667, 0.8333, 0.5423], ["N", 0.5, 0.0, 0.5423], ["N", 0.6667, 0.3333, 0.5423], ["N", 0.8333, 0.6667, 0.5423], ["N", 0.8333, 0.1667, 0.5423], ["Ga", 0.0, 0.5, 0.4996], ["Ga", 0.1667, 0.8333, 0.4996], ["Ga", 0.0, 0.0, 0.4996], ["Ga", 0.1667, 0.3333, 0.4996], ["Ga", 0.3333, 0.6667, 0.4996], ["Ga", 0.3333, 0.1667, 0.4996], ["Ga", 0.5, 0.5, 0.4996], ["Ga", 0.6667, 0.8333, 0.4996], ["Ga", 0.5, 0.0, 0.4996], ["Ga", 0.6667, 0.3333, 0.4996], ["Ga", 0.8333, 0.6667, 0.4996], ["Ga", 0.8333, 0.1667, 0.4996], ["N", 0.1667, 0.6667, 0.4856], ["N", 0.3333, 1.0, 0.4856], ["N", 0.1667, 0.1667, 0.4856], ["N", 0.3333, 0.5, 0.4856], ["N", 0.5, 0.8333, 0.4856], ["N", 0.5, 0.3333, 0.4856], ["N", 0.6667, 0.6667, 0.4856], ["N", 0.8333, 1.0, 0.4856], ["N", 0.6667, 0.1667, 0.4856], ["N", 0.8333, 0.5, 0.4856], ["N", 0.0, 0.8333, 0.4856], ["N", 1.0, 0.3333, 0.4856], ["Ga", 0.1667, 0.6667, 0.4428], ["Ga", 0.3333, 1.0, 0.4428], ["Ga", 0.1667, 0.1667, 0.4428], ["Ga", 0.3333, 0.5, 0.4428], ["Ga", 0.5, 0.8333, 0.4428], ["Ga", 0.5, 0.3333, 0.4428], ["Ga", 0.6667, 0.6667, 0.4428], ["Ga", 0.8333, 1.0, 0.4428], ["Ga", 0.6667, 0.1667, 0.4428], ["Ga", 0.8333, 0.5, 0.4428], ["Ga", 0.0, 0.8333, 0.4428], ["Ga", 1.0, 0.3333, 0.4428], ["N", 0.0, 0.5, 0.4288], ["N", 0.1667, 0.8333, 0.4288], ["N", 0.0, 0.0, 0.4288], ["N", 0.1667, 0.3333, 0.4288], ["N", 0.3333, 0.6667, 0.4288], ["N", 0.3333, 0.1667, 0.4288], ["N", 0.5, 0.5, 0.4288], ["N", 0.6667, 0.8333, 0.4288], ["N", 0.5, 0.0, 0.4288], ["N", 0.6667, 0.3333, 0.4288], ["N", 0.8333, 0.6667, 0.4288], ["N", 0.8333, 0.1667, 0.4288], ["Ga", 0.0, 0.5, 0.3861], ["Ga", 0.1667, 0.8333, 0.3861], ["Ga", 0.0, 0.0, 0.3861], ["Ga", 0.1667, 0.3333, 0.3861], ["Ga", 0.3333, 0.6667, 0.3861], ["Ga", 0.3333, 0.1667, 0.3861], ["Ga", 0.5, 0.5, 0.3861], ["Ga", 0.6667, 0.8333, 0.3861], ["Ga", 0.5, 0.0, 0.3861], ["Ga", 0.6667, 0.3333, 0.3861], ["Ga", 0.8333, 0.6667, 0.3861], ["Ga", 0.8333, 0.1667, 0.3861], ["N", 0.1667, 0.6667, 0.3721], ["N", 0.3333, 1.0, 0.3721], ["N", 0.1667, 0.1667, 0.3721], ["N", 0.3333, 0.5, 0.3721], ["N", 0.5, 0.8333, 0.3721], ["N", 0.5, 0.3333, 0.3721], ["N", 0.6667, 0.6667, 0.3721], ["N", 0.8333, 1.0, 0.3721], ["N", 0.6667, 0.1667, 0.3721], ["N", 0.8333, 0.5, 0.3721], ["N", 0.0, 0.8333, 0.3721], ["N", 1.0, 0.3333, 0.3721], ["H", 0.3333, 1.0, 0.3498], ["H", 0.1667, 0.1667, 0.3498], ["H", 0.3333, 0.5, 0.3498], ["H", 0.5, 0.8333, 0.3498], ["H", 0.6667, 0.6667, 0.3498], ["H", 0.6667, 0.1667, 0.3498], ["H", 0.8333, 0.5, 0.3498], ["H", 0.0, 0.8333, 0.3498], ["H", 1.0, 0.3333, 0.3498], ["Ga", 0.0079, 0.5072, 0.0005], ["Ga", 0.175, 0.8417, 0.9984], ["Ga", 0.0037, 0.0055, 0.001], ["Ga", 0.171, 0.3356, 0.9999], ["Ga", 0.3375, 0.6734, 0.9983], ["Ga", 0.3386, 0.1692, 0.9965], ["Ga", 0.511, 0.5125, 0.9993], ["Ga", 0.6704, 0.8388, 0.9991], ["Ga", 0.5054, 0.0031, 0.0029], ["Ga", 0.6685, 0.3349, 0.0009], ["Ga", 0.8437, 0.6712, 0.0032], ["Ga", 0.8366, 0.1711, 0.0014], ["N", 0.174, 0.6744, 0.0149], ["N", 0.3397, 0.0079, 0.014], ["N", 0.1734, 0.1711, 0.0133], ["N", 0.3379, 0.5045, 0.0125], ["N", 0.5045, 0.8352, 0.0146], ["N", 0.5024, 0.3389, 0.0129], ["N", 0.6767, 0.675, 0.0149], ["N", 0.8372, 0.0053, 0.0145], ["N", 0.6718, 0.1713, 0.0151], ["N", 0.8361, 0.5003, 0.0144], ["N", 0.0083, 0.8416, 0.0143], ["N", 0.0051, 0.3365, 0.0136], ["Ga", 0.1685, 0.6685, 0.0566], ["Ga", 0.3332, 0.0011, 0.0564], ["Ga", 0.1684, 0.1676, 0.0563], ["Ga", 0.334, 0.5012, 0.0559], ["Ga", 0.5002, 0.8326, 0.0568], ["Ga", 0.4993, 0.3336, 0.0559], ["Ga", 0.6676, 0.6679, 0.057], ["Ga", 0.8333, 1.0, 0.0569], ["Ga", 0.6673, 0.1673, 0.0575], ["Ga", 0.8336, 0.4995, 0.0571], ["Ga", 0.0022, 0.8351, 0.0569], ["Ga", 0.0009, 0.3339, 0.0566], ["N", 0.0, 0.5, 0.0707], ["N", 0.1667, 0.8333, 0.0707], ["N", 0.0, 0.0, 0.0707], ["N", 0.1667, 0.3333, 0.0707], ["N", 0.3333, 0.6667, 0.0707], ["N", 0.3333, 0.1667, 0.0707], ["N", 0.5, 0.5, 0.0707], ["N", 0.6667, 0.8333, 0.0707], ["N", 0.5, 0.0, 0.0707], ["N", 0.6667, 0.3333, 0.0707], ["N", 0.8333, 0.6667, 0.0707], ["N", 0.8333, 0.1667, 0.0707], ["Ga", 0.0, 0.5, 0.1135], ["Ga", 0.1667, 0.8333, 0.1135], ["Ga", 0.0, 0.0, 0.1135], ["Ga", 0.1667, 0.3333, 0.1135], ["Ga", 0.3333, 0.6667, 0.1135], ["Ga", 0.3333, 0.1667, 0.1135], ["Ga", 0.5, 0.5, 0.1135], ["Ga", 0.6667, 0.8333, 0.1135], ["Ga", 0.5, 0.0, 0.1135], ["Ga", 0.6667, 0.3333, 0.1135], ["Ga", 0.8333, 0.6667, 0.1135], ["Ga", 0.8333, 0.1667, 0.1135], ["N", 0.1667, 0.6667, 0.1275], ["N", 0.3333, 1.0, 0.1275], ["N", 0.1667, 0.1667, 0.1275], ["N", 0.3333, 0.5, 0.1275], ["N", 0.5, 0.8333, 0.1275], ["N", 0.5, 0.3333, 0.1275], ["N", 0.6667, 0.6667, 0.1275], ["N", 0.8333, 1.0, 0.1275], ["N", 0.6667, 0.1667, 0.1275], ["N", 0.8333, 0.5, 0.1275], ["N", 0.0, 0.8333, 0.1275], ["N", 1.0, 0.3333, 0.1275], ["Ga", 0.1667, 0.6667, 0.1702], ["Ga", 0.3333, 1.0, 0.1702], ["Ga", 0.1667, 0.1667, 0.1702], ["Ga", 0.3333, 0.5, 0.1702], ["Ga", 0.5, 0.8333, 0.1702], ["Ga", 0.5, 0.3333, 0.1702], ["Ga", 0.6667, 0.6667, 0.1702], ["Ga", 0.8333, 1.0, 0.1702], ["Ga", 0.6667, 0.1667, 0.1702], ["Ga", 0.8333, 0.5, 0.1702], ["Ga", 0.0, 0.8333, 0.1702], ["Ga", 1.0, 0.3333, 0.1702], ["N", 0.0, 0.5, 0.1842], ["N", 0.1667, 0.8333, 0.1842], ["N", 0.0, 0.0, 0.1842], ["N", 0.1667, 0.3333, 0.1842], ["N", 0.3333, 0.6667, 0.1842], ["N", 0.3333, 0.1667, 0.1842], ["N", 0.5, 0.5, 0.1842], ["N", 0.6667, 0.8333, 0.1842], ["N", 0.5, 0.0, 0.1842], ["N", 0.6667, 0.3333, 0.1842], ["N", 0.8333, 0.6667, 0.1842], ["N", 0.8333, 0.1667, 0.1842], ["Ga", 0.0, 0.5, 0.227], ["Ga", 0.1667, 0.8333, 0.227], ["Ga", 0.0, 0.0, 0.227], ["Ga", 0.1667, 0.3333, 0.227], ["Ga", 0.3333, 0.6667, 0.227], ["Ga", 0.3333, 0.1667, 0.227], ["Ga", 0.5, 0.5, 0.227], ["Ga", 0.6667, 0.8333, 0.227], ["Ga", 0.5, 0.0, 0.227], ["Ga", 0.6667, 0.3333, 0.227], ["Ga", 0.8333, 0.6667, 0.227], ["Ga", 0.8333, 0.1667, 0.227], ["N", 0.1667, 0.6667, 0.241], ["N", 0.3333, 1.0, 0.241], ["N", 0.1667, 0.1667, 0.241], ["N", 0.3333, 0.5, 0.241], ["N", 0.5, 0.8333, 0.241], ["N", 0.5, 0.3333, 0.241], ["N", 0.6667, 0.6667, 0.241], ["N", 0.8333, 1.0, 0.241], ["N", 0.6667, 0.1667, 0.241], ["N", 0.8333, 0.5, 0.241], ["N", 0.0, 0.8333, 0.241], ["N", 1.0, 0.3333, 0.241], ["H", 0.3333, 1.0, 0.2633], ["H", 0.1667, 0.1667, 0.2633], ["H", 0.3333, 0.5, 0.2633], ["H", 0.5, 0.8333, 0.2633], ["H", 0.6667, 0.6667, 0.2633], ["H", 0.6667, 0.1667, 0.2633], ["H", 0.8333, 0.5, 0.2633], ["H", 0.0, 0.8333, 0.2633], ["H", 1.0, 0.3333, 0.2633], ["O", 0.3259, 0.5776, 0.7396], ["N", 0.1835, 0.8456, 0.9571], ["N", 0.5582, 0.1859, 0.7883], ["N", 0.699, 0.7408, 0.8354], ["N", 0.2955, 0.961, 0.8066], ["N", 0.3106, 0.0974, 0.75], ["O", 0.566, 0.8166, 0.897], ["Al", 0.0026, 0.796, 0.6723], ["Al", 0.051, 0.3893, 0.7804], ["N", 0.2241, 0.1658, 0.8414], ["Al", 0.6555, 0.1547, 0.9458], ["O", 0.8655, 0.0408, 0.9082], ["Al", 0.0248, 0.6859, 0.9465], ["O", 0.9842, 0.6452, 0.9088], ["O", 0.7591, 0.9969, 0.7045], ["N", 0.8549, 0.2049, 0.6589], ["Al", 0.9664, 0.516, 0.877], ["O", 0.5329, 0.1351, 0.7141], ["O", 0.7485, 0.7234, 0.9103], ["Zr", 0.2076, 0.8172, 0.8398], ["Al", 0.9885, 0.799, 0.7271], ["Al", 0.4528, 0.9832, 0.7851], ["Al", 0.3095, 0.3234, 0.6677], ["Al", 0.2933, 0.688, 0.7632], ["O", 0.8475, 0.8179, 0.7148], ["Zr", 0.9212, 0.5731, 0.785], ["O", 0.7674, 0.5695, 0.8105], ["Zr", 0.515, 0.2471, 0.749], ["O", 0.3337, 0.5094, 0.8502], ["O", 0.5907, 0.9634, 0.8015], ["O", 0.3264, 0.1825, 0.6563], ["O", 0.7728, 0.9254, 0.7667], ["N", 0.366, 0.8706, 0.7542], ["O", 0.3185, 0.6594, 0.6487], ["Al", 0.1885, 0.4461, 0.719], ["Zr", 0.323, 0.3256, 0.8735], ["Al", 0.7323, 0.7067, 0.9496], ["Zr", 0.6365, 0.3226, 0.8741], ["Al", 0.8176, 0.6184, 0.9008], ["O", 0.4486, 0.2321, 0.8991], ["O", 0.4116, 0.4537, 0.9109], ["O", 0.996, 0.4066, 0.9031], ["Zr", 0.6013, 0.7787, 0.7959], ["N", 0.5406, 0.133, 0.8499], ["N", 0.5161, 0.3791, 0.8481], ["Al", 0.1759, 0.956, 0.7764], ["Al", 0.8355, 0.0119, 0.9459], ["N", 0.1849, 0.3594, 0.7978], ["Al", 0.7211, 0.8551, 0.7297], ["N", 0.6933, 0.8427, 0.9579], ["N", 0.3461, 0.6867, 0.9562], ["O", 0.4794, 0.4666, 0.6531], ["O", 0.502, 0.5509, 0.8006], ["Al", 0.8681, 0.7219, 0.8377], ["Zr", 0.6559, 0.1724, 0.677], ["Al", 0.8042, 0.4994, 0.7146], ["O", 0.0362, 0.7876, 0.7626], ["N", 0.0238, 0.5293, 0.9604], ["N", 0.3118, 0.7764, 0.6966], ["O", 0.805, 0.1481, 0.9599], ["Zr", 0.4766, 0.6582, 0.9278], ["N", 0.5583, 0.5508, 0.9585], ["N", 0.1771, 0.1263, 0.9041], ["O", 0.0726, 0.3298, 0.7453], ["Zr", 0.201, 0.2189, 0.7524], ["O", 0.6288, 0.4678, 0.7051], ["Al", 0.1164, 0.0257, 0.8696], ["N", 0.5251, 0.9965, 0.6557], ["O", 0.8288, 0.34, 0.8597], ["O", 0.9499, 0.6555, 0.7035], ["Zr", 0.4795, 0.8053, 0.6734], ["O", 0.6915, 0.4496, 0.9113], ["Al", 0.6389, 0.4779, 0.6658], ["O", 0.6391, 0.2947, 0.9606], ["Zr", 0.4932, 0.5442, 0.7268], ["Zr", 0.8906, 0.2076, 0.8837], ["Al", 0.9507, 0.3858, 0.6743], ["O", 0.0918, 0.1487, 0.714], ["O", 0.2859, 0.6021, 0.904], ["O", 0.0002, 0.0425, 0.9604], ["O", 0.8706, 0.6855, 0.9614], ["O", 0.6712, 0.1601, 0.9073], ["O", 0.8176, 0.3624, 0.6992], ["Al", 0.3348, 0.5135, 0.8105], ["Zr", 0.3284, 0.9469, 0.7159], ["O", 0.1331, 0.7845, 0.6523], ["Zr", 0.9532, 0.0977, 0.683], ["O", 0.3785, 0.8027, 0.8564], ["O", 0.2099, 0.9344, 0.8709], ["O", 0.4304, 0.3744, 0.7532], ["O", 0.6482, 0.8149, 0.6487], ["Al", 0.7566, 0.7858, 0.6725], ["N", 0.73, 0.0386, 0.859], ["N", 0.9484, 0.9359, 0.6591], ["O", 0.648, 0.329, 0.6525], ["O", 0.1137, 0.5764, 0.7737], ["O", 0.5107, 0.0012, 0.962], ["O", 0.0706, 0.2604, 0.8636], ["O", 0.1279, 0.9043, 0.7038], ["O", 0.5971, 0.7227, 0.6988], ["O", 0.1201, 0.6008, 0.8561], ["Al", 0.1739, 0.6537, 0.6699], ["O", 0.1455, 0.2915, 0.6543], ["O", 0.1072, 0.4928, 0.6937], ["O", 0.9436, 0.8858, 0.8618], ["N", 0.3292, 0.1821, 0.9544], ["O", 0.7874, 0.4935, 0.7522], ["O", 0.3845, 0.9591, 0.9131], ["O", 0.594, 0.7077, 0.7536], ["Al", 0.3495, 0.8606, 0.9463], ["Zr", 0.7366, 0.169, 0.8179], ["Zr", 0.7498, 0.8728, 0.8739], ["Al", 0.9197, 0.0404, 0.7844], ["Al", 0.31, 0.0736, 0.9166], ["Zr", 0.5121, 0.3664, 0.9377], ["O", 0.8363, 0.5809, 0.8646], ["Al", 0.2846, 0.6225, 0.8668], ["Zr", 0.4151, 0.1711, 0.8232], ["O", 0.0189, 0.7398, 0.8201], ["O", 0.3139, 0.4038, 0.7026], ["Zr", 0.1416, 0.484, 0.9367], ["O", 0.8905, 0.3738, 0.7955], ["O", 0.0145, 0.5205, 0.6491], ["N", 0.7947, 0.6502, 0.6568], ["O", 0.1608, 0.3265, 0.9568], ["Al", 0.6099, 0.5412, 0.8262], ["Al", 0.0961, 0.2227, 0.8258], ["N", 0.0857, 0.0586, 0.78], ["Al", 0.1596, 0.1686, 0.9424], ["O", 0.3775, 0.6854, 0.7973], ["N", 0.9093, 0.1475, 0.8114], ["Zr", 0.53, 0.9817, 0.879]]}, "definitions": "The barrier for holes is the channel's valence edge less the insulator's, and that for electrons is the insulator's conduction edge less the channel's. By our own rule, the glass's valence edge passes over one filled level for every 20 anions, which in oxides usually puts it 0.2 to 0.7 eV under the highest, and with nitrogen can put it further. Its conduction edge passes over up to as many empty levels that are spread over fewer than ten atoms.", "run_times": ["r²SCAN and HSE06 on the channel's crystal (4 atoms): 11 s on 16 vCPUs (Intel Xeon).", "melt, quench and vibrations of the glass with PET-MAD, 6 runs (119 atoms): 1,091 to 1,161 s each on 4 vCPUs (Intel Xeon).", "r²SCAN relaxation of the glass in the DFT code, 6 runs (119 atoms): 146 to 546 s each on 16 vCPUs (Intel Xeon).", "levels of the glass in the DFT code, once with HSE06 and twice with dielectric-dependent PBE0, 6 runs (119 atoms): 312 to 539 s each on 16 vCPUs (Intel Xeon).", "melt and quench of the insulator on the channel with PET-MAD, 10 runs (300 atoms): 769 to 1,227 s each on 16 vCPUs (AMD EPYC, Intel Xeon).", "r²SCAN relaxation of the stack in the DFT code, 10 runs (390 atoms): 394 to 904 s each on 16 vCPUs (Intel Xeon)."]}